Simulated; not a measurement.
{"formula": "BaAg", "space_group": "Cmcm", "property": "orbital make-up of the electronic states", "method": {"name": "r²SCAN, with Löwdin's projections of the states", "program": "our DFT code", "known_error": "In our tests on 61 crystals, our DFT code and VASP agreed within 0.05 eV on a centre and 1 point on a share nine times in ten, but another choice of orbitals often changes a share by 10 to 60% of itself, and typically moves a centre by 0.1 eV, or by 0.3 for an early metal's d and 0.7 for a metal's p."}, "notes": ["Our DFT code projects the states on free atoms' orbitals, made orthogonal by Löwdin's method, and our own script averages over energy, so counts and shares are approximate.", "A shell's centre is the mean energy of the middle 80% of its filled states, over all its element's atoms, and its marks are the means around their 10% and 90% points. Its count includes its share of the bonds, so a formally empty shell has one too.", "Energies are from the Fermi level, and states are counted down to −12 eV, or −17 for Ba 5p. A shell may have gaps between its marks, so its centre is a mean and needn't be a level. Weight in a distant band can pull a mark far out, and the centre too.", "Densities of states are of both spins, and are converged to about 5%, except beside narrow peaks and in dips. Those at the Fermi level are averaged over about 0.1 eV, so beside a steep edge they take in its tail.", "The rest of the states lies in shells that aren't named, such as most elements' outer s, or in no orbital, as between the atoms. Most metals' empty p shells aren't projected on, so their neighbours' counts and shares take in part of that weight.", "The empty d shell of Ba is projected on for the shares, and not for the counts.", "The d shell of Ba is wide enough to take in part of the neighbours' states, so its weight at the Fermi level can be too high.", "These states are calculated without spin–orbit coupling, which would split Ba 5p."], "values": {"filled_shells": {"Ba 5p": {"electrons_per_atom": 6.0, "centre_eV": -14.48, "lower_mark_eV": -14.7, "upper_mark_eV": -14.3}, "Ag 4d": {"electrons_per_atom": 9.9, "centre_eV": -4.95, "lower_mark_eV": -5.4, "upper_mark_eV": -4.5}}, "states_at_the_fermi_level_per_eV_per_atom": 0.75, "mean_states_per_eV_per_atom_in_ranges_from_the_fermi_level": {"−1.5 to 0 eV": 0.36, "−0.3 to 0 eV": 0.73, "0 to 0.3 eV": 0.77, "0 to 1.5 eV": 1.23}, "shares_at_the_fermi_level_percent": {"Ba 5d": 65, "Ag 4d": 2, "the rest": 33}, "states_at_the_fermi_level_per_eV_per_atom_of_its_element": {"Ba 5d": 0.98, "Ag 4d": 0.028}}, "structure": {"cell": {"a": 4.69, "b": 12.547, "c": 4.954}, "sites": [["Ba", "4c", 0, 0.1376, 0.25], ["Ag", "4c", 0, 0.4345, 0.25]], "relaxed_in": "r²SCAN", "starting_structure": "a calculated one from the Alexandria database"}, "ground_state": {"method": "r²SCAN", "program": "our DFT code", "energy_above_hull_meV_per_atom": 5, "magnetic_order": "none"}, "notes_on_the_results": {"notes": ["Within 1.5 eV of the Fermi level the density of states, per eV and atom and averaged over about 0.1 eV, is highest (1.93) at +1.05 eV. Within 1.5 eV of the Fermi level it is lowest (0.052) at −1.20 eV.", "The remaining notes are on the crystal's structure and ground state.", "The crystal lies 5 meV per atom above another structure of this formula, a measured one (COD 2105337) in space group Pnma."]}, "run_times": {"this_property": ["Our DFT code, r²SCAN single point with density of states, 2 runs (4 atoms, 448 k-points, 2,925-point k-mesh for the density of states): 17 to 24 s each on 16 vCPUs (AMD EPYC).", "Of these, the runs added for the analysis of the shells (methods run: r²SCAN) used 4.5 vCPU-minutes.", "Of these, the runs added for the analysis of the Fermi level (methods run: r²SCAN) used 6.4 vCPU-minutes.", "A calculation may also rest on runs that weren't added for it."]}}